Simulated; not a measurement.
{"formula": "K3PmY2Te6", "space_group": "C2/m", "property": "refractive index and optical absorption", "method": {"name": "r²SCAN+rVV10 by independent particles, moved to HSE06's gap, without excitons, local fields, phonons or spin–orbit coupling", "program": "our DFT code", "known_error": "We have no test with 4f electrons held in the core, and in our tests on 54 other crystals with direct gaps over 1.2 eV, it missed the refractive index measured below the gap by 3% on average."}, "notes": ["If p, d or f levels of Te form a band edge, spin–orbit coupling mixes them, which can brighten a weak or forbidden transition, though not one that parity forbids, and can shrink the spread between polarisations. The 4f electrons of Pm are held in the core, so every transition from or to them is missing, and the real crystal can absorb light below these onsets.", "The onsets share the error of HSE06's gap. In our tests on six semiconductors with 4f electrons in the core, HSE06's gap was narrower than the measured one, mostly an edge of absorption, by 0.35 eV on average and by up to 0.6.", "Coordinates of k are in the reciprocal axes of the conventional cell.", "The remaining notes are on the crystal's structure and ground state.", "Pm is calculated as trivalent, with its 4f electrons held in the core, so their moment and levels are left out. Its PAW file is pslibrary's, regenerated with an added f projector that was set by agreement with VASP.", "The gap in r²SCAN+rVV10 is typically 20 to 30% too narrow, by our tests.", "With spin–orbit coupling a gap in r²SCAN+rVV10 is usually too narrow, so it needn't be nearer the real one than the gap without.", "The ground state's values with spin–orbit coupling are our DFT code's without it, plus the changes that VASP finds in r²SCAN, since our DFT code can't add it with our PAW files that hold 4f electrons in the core."], "caution": "Some of these results are doubtful; see the notes after them.", "structure": {"cell": {"a": 7.785, "b": 13.485, "c": 8.51, "beta": 107.76}, "sites": [["K", "2a", 0, 0, 0], ["K", "4g", 0, 0.3352, 0], ["Pm", "2d", 0, 0.5, 0.5], ["Y", "4h", 0, 0.1669, 0.5], ["Te", "4i", 0.2321, 0, 0.7131], ["Te", "8j", 0.2407, 0.3306, 0.7138]], "relaxed_in": "r²SCAN+rVV10", "starting_structure": "a calculated one from the Alexandria database"}, "values": {"refractive_index_at_long_wavelengths": 2.48, "electronic_permittivity": 6.16, "refractive_index_at_589_nm": 2.78, "refractive_index_at_589_nm_by_polarisation": {"perpendicular to the ab plane": 2.57, "along b": 2.87, "along a": 2.87}, "birefringence_at_long_wavelengths": 0.167, "birefringence_at_589_nm": 0.299, "abbe_number": null, "onset_of_direct_absorption_at_1_per_μm_eV": 2.85, "onset_above_band_gap_eV": 0.92, "onset_of_direct_absorption_at_10_per_μm_eV": 2.93, "direct_absorption_at_589_nm_per_μm": 0, "efficiency_of_an_ideal_solar_cell_0.5_μm_thick_by_direct_absorption_percent": 4.2}, "ground_state": {"method": "r²SCAN+rVV10", "program": "our DFT code", "energy_above_hull_meV_per_atom": 1, "magnetic_order_without_4f_moments": "none"}, "notes_on_the_results": {"notes": ["Every transition is moved up by 0.41 eV, which makes the least direct gap 2.57 eV, as in HSE06. The band gap in HSE06 is 1.93 eV, and without phonons nothing is absorbed between the two.", "The transition across r²SCAN+rVV10's least direct gap, at a point near k = (0, 0.84, 0), is forbidden or nearly so: its Kane energy 2|p|²/m is under 0.01 eV. The first transition at that point whose mean Kane energy is 1 eV or more lies 0.47 eV higher.", "Some polarisation reaches 1 per μm at 2.85 eV, and at 2.93 eV all of them do, a spread of 0.08 eV. The first polarisation lies along a and the last perpendicular to the ab plane, 88° apart.", "Up to 10 eV, the mean ε₂, smoothed by 0.1 eV, has peaks of 12 at 3.2 eV, 9.4 at 5.3 eV and 8.2 at 6.3 eV.", "The mean index rises by 0.3606 from 656 to 486 nm, for an Abbe number of 4.9, which doesn't count, since the crystal absorbs at or near those wavelengths.", "Sunlight (AM1.5G) offers 16.2 mA/cm² above the band gap of 1.93 eV, of which a film 500 nm thick on a mirror, with no reflection at its front, absorbs 2.9 by direct transitions. With only the radiative loss of a perfect absorber with that gap, a film's efficiency would be 4.2%. With so indirect a gap a real film also absorbs with a phonon's help, as silicon does, and could be far more efficient.", "Spin–orbit coupling, which is left out, narrows the least direct gap by an estimated 0.12 eV, and may move the onsets by as much.", "The remaining notes are on the crystal's structure and ground state.", "The ground state's band edges weren't searched for again with spin–orbit coupling, so its gap with that may be too wide."]}, "run_times": {"this_property": ["Our DFT code, HSE06 single point with band energies (12 atoms, 3×3×3 k-mesh, bands at 8 k-points): 5.4 min on 16 vCPUs (Intel Xeon).", "Our DFT code, r²SCAN+rVV10 single point with independent-particle optics (12 atoms, 45 k-points, 166 bands, k·p interpolation between the k-points): 2.2 min on 4 vCPUs (Intel Xeon).", "Our DFT code, r²SCAN+rVV10 single point with independent-particle optics (12 atoms, 45 k-points, 1 k-point for the optics, 40 empty bands): 55 s on 4 vCPUs (Intel Xeon).", "Together these used 99 vCPU-minutes."]}}